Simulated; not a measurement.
{"formula": "C14H28N12O10", "space_group": "P-1", "property": "refractive index and optical absorption", "method": {"name": "r²SCAN+rVV10 by independent particles, moved to HSE06's gap, without excitons, local fields, phonons or spin–orbit coupling", "program": "dft", "known_error": "In our tests on three crystals of molecules or rare-gas atoms the refractive index was 6 to 9% too high, partly because their relaxed cells are denser than the measured ones."}, "notes": ["Local fields, which are strong in a molecule or a molecular ion, would lower the index most along its bonds, and can halve the birefringence, though they hardly changed a carbonate's.", "The onsets rest on HSE06's gap, which is too narrow in such crystals, and leave out excitons, which lower a real edge and so take back much of that error, or reverse it. In our two tests, that gap lay 0.3 and 0.4 eV above the measured edge of absorption.", "The remaining notes are on the crystal's structure and ground state.", "In a crystal of molecules, the gap in r²SCAN+rVV10 was typically 35 to 45% narrower than by G₀W₀ in our tests."], "structure": {"cell": {"a": 6.912, "b": 7.775, "c": 9.535, "alpha": 88.04, "beta": 84.09, "gamma": 91.72}, "sites": [["C", "2i", 0.0564, 0.3989, 0.3156], ["C", "2i", 0.0651, 0.0545, 0.7056], ["C", "2i", 0.0862, 0.4583, 0.4605], ["C", "2i", 0.2593, 0.0591, 0.8944], ["C", "2i", 0.2748, 0.643, 0.035], ["C", "2i", 0.3547, 0.9212, 0.6938], ["C", "2i", 0.4194, 0.5289, 0.9574], ["H", "2i", 0.0003, 0.185, 0.8937], ["H", "2i", 0.1046, 0.5986, 0.8388], ["H", "2i", 0.1302, 0.3457, 0.5194], ["H", "2i", 0.1316, 0.9301, 0.4413], ["H", "2i", 0.1914, 0.8297, 0.2775], ["H", "2i", 0.2147, 0.5461, 0.4464], ["H", "2i", 0.1824, 0.1843, 0.0762], ["H", "2i", 0.3386, 0.4181, 0.9228], ["H", "2i", 0.3606, 0.4227, 0.6574], ["H", "2i", 0.3987, 0.0762, 0.0739], ["H", "2i", 0.3917, 0.2057, 0.3317], ["H", "2i", 0.4731, 0.7871, 0.5246], ["H", "2i", 0.4807, 0.6003, 0.8612], ["H", "2i", 0.475, 0.6664, 0.2708], ["O", "2i", 0.0989, 0.5471, 0.7389], ["O", "2i", 0.1211, 0.6776, 0.9774], ["O", "2i", 0.1738, 0.3062, 0.2521], ["O", "2i", 0.3092, 0.7011, 0.151], ["O", "2i", 0.4559, 0.3349, 0.6443], ["N", "2i", 0.0966, 0.1077, 0.8365], ["N", "2i", 0.0989, 0.8994, 0.3426], ["N", "2i", 0.1933, 0.9605, 0.6317], ["N", "2i", 0.2791, 0.1076, 0.0236], ["N", "2i", 0.3915, 0.9662, 0.8243], ["N", "2i", 0.4878, 0.8292, 0.6227]], "relaxed_in": "r²SCAN+rVV10", "starting_structure": "a measured one from the Crystallography Open Database"}, "values": {"refractive_index_at_long_wavelengths": 1.69, "electronic_permittivity": 2.86, "refractive_index_at_589_nm": 1.72, "refractive_index_at_589_nm_by_polarisation": {"at 37° from b": 1.48, "at 37° from c": 1.81, "at 53° from a": 1.84}, "birefringence_at_long_wavelengths": 0.334, "birefringence_at_589_nm": 0.36, "abbe_number": 38, "onset_of_direct_absorption_at_1_per_μm_eV": 5.71, "onset_above_band_gap_eV": 0.02, "onset_of_direct_absorption_at_10_per_μm_eV": 5.75, "direct_absorption_at_589_nm_per_μm": 0, "efficiency_of_an_ideal_solar_cell_0.5_μm_thick_by_direct_absorption_percent": 0.0}, "ground_state": {"method": "r²SCAN+rVV10", "program": "dft", "energy_above_hull_meV_per_atom": 69, "magnetic_order": "none"}, "notes_on_the_results": {"notes": ["Every transition is moved up by 0.97 eV, which makes the least direct gap 5.71 eV, as in HSE06. The band gap in HSE06 is 5.69 eV, and without phonons nothing is absorbed between the two.", "The transition across r²SCAN+rVV10's least direct gap, at Γ, is allowed: its Kane energy 2|p|²/m is 1.58 eV, as a mean over polarisations.", "Some polarisation reaches 1 per μm at 5.71 eV, and at 6.15 eV all of them do, a spread of 0.43 eV. The first polarisation lies at 28° from c and the last at 33° from b, 87° apart.", "Up to 13 eV, the mean ε₂, smoothed by 0.1 eV, has peaks of 3.8 at 6.1 eV, 1.8 at 8.2 eV, 1.4 at 9.5 eV and 1.7 at 10.4 eV.", "The remaining notes are on the crystal's structure and ground state.", "Its volume ends 8% smaller than in the measured structure from which it began. The calculation leaves out thermal and zero-point expansion."]}, "run_times": {"this_property": ["HSE06 single point with band energies (64 atoms, 12 k-points, bands at 7 k-points): 25 s on 16 vCPUs (AMD EPYC).", "r²SCAN+rVV10 single point with independent-particle optics (64 atoms, 40 k-points, 239 bands, k·p interpolation between the k-points): 95 s on 16 vCPUs (Intel Xeon).", "r²SCAN+rVV10 single point with independent-particle optics (64 atoms, 40 k-points, 1 k-point for the optics, 96 empty bands): 41 s on 16 vCPUs (Intel Xeon).", "Together these used 43 vCPU-minutes."]}}